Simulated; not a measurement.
{"formula": "CoSO4", "space_group": "Pnma", "property": "surface energy and band edges", "of": {"face": "(0 1 1)", "termination": "O, with half a plane of Co at 0.10 Å and O at 0.97 Å beneath it as cut"}, "method": {"name": "r²SCAN+U (U = 2.3 eV on Co) on a slab", "program": "dft", "known_error": "Magnets with a gap are untested, and on ten faces of other crystals ionisation energies were on average 0.8 eV too low in r²SCAN and 0.4 eV off in HSE06, and up to 1.7 and 1.1 too low. No slab in those tests had a U."}, "notes": ["The slab was started in the crystal's magnetic order, and no other was tried at the face.", "The band edges are the crystal's own, and leave out the face's states in the gap.", "The moments are sizes, for each element's outermost atoms, however deep those lie. Each is within a sphere whose radius is about 0.4 of its atom's shortest bond, so a change in that bond at the face changes the value by that alone.", "The cut isn't flat, but goes round some atoms.", "The cut breaks 14.1 Co–O (2.00 to 2.26 Å) bonds per nm², for the two new faces together.", "The slab is bare and stoichiometric. A learned potential (PET-OMat) chose its cut and starting positions, from which r²SCAN+U relaxed it, with its middle held. A reconstruction may have been missed.", "The remaining notes are on the crystal's structure and ground state.", "In our tests on oxides, the gap in r²SCAN with a U missed measured ones by 0.5 eV on average, and was about as often too wide as too narrow.", "r²SCAN+U can choose the wrong magnetic order, or give one to a crystal that really has none."], "caution": "Some of these results are doubtful; see the notes after them.", "values": {"surface_energy_J_per_m2": 0.56, "ionisation_energy_eV": 8.37, "electron_affinity_eV": 4.57, "gap_at_face_eV": 3.43, "filled_surface_states_above_valence_top_eV": 0.23, "empty_surface_states_below_conduction_bottom_eV": 0.14, "tensile_surface_stress_averaged_over_directions_N_per_m": -0.5, "outer_atoms_move_out_from_slab_middle_A": {"O": 0.06}, "moment_within_spheres_of_topmost_atoms_μB": {"Co": 2.51}, "their_moment_within_spheres_in_the_crystal_μB": {"Co": 2.61}}, "structure": {"cell": {"a": 8.637, "b": 6.693, "c": 4.745}, "sites": [["Co", "4a", 0, 0, 0], ["S", "4c", 0.1792, 0.25, 0.4784], ["O", "4c", 0.1259, 0.25, 0.7762], ["O", "4c", 0.3533, 0.25, 0.4621], ["O", "8d", 0.1259, 0.0665, 0.341]], "relaxed_in": "r²SCAN+U (U = 2.3 eV on Co)", "starting_structure": "a measured one from the Crystallography Open Database", "slab": {"atoms": 120, "thickness_A": 19.4, "surface_cell": {"a": 8.2, "b": 8.64, "gamma": 90.0}}}, "ground_state": {"method": "r²SCAN+U", "program": "dft", "energy_above_hull_meV_per_atom": 0, "magnetic_order": "antiferromagnetic"}, "notes_on_the_results": {"notes": ["Relaxing moves Co atoms by up to 1.3 Å, so the values are of a face that has rearranged, and may no longer end as it was cut.", "A calculation of the band edges in HSE06 failed.", "In the slab's middle, the orbitals that have a U started from the crystal's own filling. Near its faces they went on from a thinner slab's, which had started from that too. The free atoms were slightly shaken. Some or all of the outer Co ions ended in another filling than the crystal's. The outer ions' other fillings weren't searched, and one may lie lower."]}, "run_times": {"this_property": ["The learned potential PET-OMat, first guess at the structure, which DFT may not use (24 atoms): 7 s on 4 vCPUs (Intel Xeon).", "The learned potential PET-OMat, screening and relaxations of candidate slabs, 4 runs: from 2.0 min (at most 96 atoms, 1 face) to 8.8 min (at most 96 atoms, 12 faces) on 16 vCPUs, summing to 19 min.", "r²SCAN+U relaxation in a fixed cell, 11 runs (spin-polarised): from 39 s (24 atoms, 45 k-points, 6 steps) to 4.3 min (72 atoms, 12 k-points, cell with vacuum, 8 steps) on 16 vCPUs (AMD EPYC), summing to 29 min.", "r²SCAN+U single point, 15 runs (spin-polarised): from 11 s (24 atoms, 45 k-points) to 3.0 min (120 atoms, 9 k-points, cell with vacuum) on 16 vCPUs (AMD EPYC), summing to 14 min.", "r²SCAN+U single point with band energies, 5 runs (spin-polarised): from 11 s (24 atoms, 45 k-points, bands at 1 k-point) to 6.6 min (120 atoms, 9 k-points, bands at 20 k-points, cell with vacuum) on 16 vCPUs (AMD EPYC), summing to 17 min.", "r²SCAN+U single point with band energies (24 atoms, 24 k-points, bands at 1 k-point, spin-polarised): 20 s on 4 vCPUs (AMD EPYC).", "HSE06 single point with band energies (24 atoms, 24 k-points, bands at 3 k-points, spin-polarised): 99 s on 16 vCPUs (AMD EPYC).", "HSE06 single point, unfinished (72 atoms, 4 k-points, spin-polarised, cell with vacuum): 5.0 h on 16 vCPUs (AMD EPYC).", "HSE06 single point, 3 runs (48 atoms, 6 k-points, spin-polarised, cell with vacuum): 43 min to 2.2 h each on 16 vCPUs (AMD EPYC), summing to 4.2 h.", "Together these used 168 vCPU-hours.", "These runs were for 4 cuts of its faces together."]}}